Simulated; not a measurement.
{"formula": "CoSiO3", "space_group": "Pbca", "property": "altermagnetism and spin splitting", "method": {"name": "r²SCAN+U (U = 2.3 eV on Co)", "program": "dft", "known_error": "Its classing of a given order agreed with a second analysis for all 137 antiferromagnets in our tests, so it is as sure as the calculated order and structure."}, "notes": ["The remaining notes are on the crystal's structure and ground state.", "The measured crystal that matches it was made under high pressure, and may be only metastable at normal pressure.", "In our tests on oxides, the gap in r²SCAN with a U missed measured ones by 0.5 eV on average, and was about as often too wide as too narrow.", "r²SCAN+U can choose the wrong magnetic order, or give one to a crystal that really has none."], "structure": {"cell": {"a": 5.207, "b": 18.344, "c": 8.915}, "sites": [["Co", "8c", 0.13, 0.1238, 0.1546], ["Co", "8c", 0.1393, 0.1233, 0.5122], ["Si", "8c", 0.0513, 0.728, 0.6596], ["Si", "8c", 0.2063, 0.0273, 0.8357], ["O", "8c", 0.0368, 0.684, 0.1619], ["O", "8c", 0.0555, 0.6909, 0.4971], ["O", "8c", 0.0955, 0.5525, 0.6981], ["O", "8c", 0.1758, 0.1965, 0.7304], ["O", "8c", 0.1902, 0.5679, 0.9827], ["O", "8c", 0.2071, 0.5613, 0.3401]], "relaxed_in": "r²SCAN+U (U = 2.3 eV on Co)", "starting_structure": "a measured one from the Crystallography Open Database"}, "values": {"is_altermagnet": false, "largest_spin_moment_within_a_sphere_μB": 2.63, "best_other_order_less_best_altermagnet_meV_per_magnetic_atom": -0.9}, "ground_state": {"method": "r²SCAN+U", "program": "dft", "energy_above_hull_meV_per_atom": 6, "magnetic_order": "antiferromagnetic"}, "notes_on_the_results": {"notes": ["In the calculated order, spins are parallel out to 3.19 Å, and opposed in all of the Co2–Co2 pairs at 4.76 Å and in all of the Co1–Co2 pairs at 4.81 Å. An element's sites are numbered as they come in the structure. The real crystal's pattern can be another.", "It isn't an altermagnet, since an inversion takes one spin's atoms to the other's, which makes the two spins' bands the same at every k-point. Of the orders that were searched, the best altermagnet lies 0.9 meV per Co higher. That compares the best order of each sort on the structure and k-points of the search's rougher runs, and so leaves out what each gains by relaxing."]}}